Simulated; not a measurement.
{"formula": "Rb2Ti4O9", "space_group": "C2/m", "property": "electric field gradients and quadrupole couplings", "method": {"name": "r²SCAN", "program": "dft", "known_error": "In our tests on 74 crystals, 83 quadrupole couplings of various elements lay typically 10% from the measured ones, and within 25% four times in five, though small ones can be far off."}, "notes": ["The gradients are for atoms at rest. Vzz is the tensor's principal value of largest size. A coupling is the size of eQVzz/h, for the isotope's tabulated quadrupole moment Q (Stone, IAEA, INDC(NDS)-0833, 2021). A site's number counts its element's sites in the structure's order.", "The remaining notes are on the crystal's structure and ground state.", "In a wide-gap oxide of Ti, V, Nb, Ta, Mo or W, the gap in r²SCAN is typically 0 to 15% below the measured edge of absorption, by our tests."], "caution": "Some of these results are doubtful; see the notes after them.", "values": {"sites": {"Rb1": {"Vzz_1e21_V_per_m2": 7.59, "asymmetry": 0.46, "isotope": "87Rb", "quadrupole_coupling_size_MHz": 24.5, "highest_NQR_line_MHz": 12.7}, "Rb2": {"Vzz_1e21_V_per_m2": -2.36, "asymmetry": 0.72, "isotope": "87Rb", "quadrupole_coupling_size_MHz": 7.63, "highest_NQR_line_MHz": 4.13}, "Ti1": {"Vzz_1e21_V_per_m2": 2.64, "asymmetry": 0.86, "Vzz_axis": "at 67° to its shortest bond (to O)", "isotope": "49Ti", "quadrupole_coupling_size_MHz": 15.7, "highest_NQR_line_MHz": 3.11}, "Ti2": {"Vzz_1e21_V_per_m2": -4.01, "asymmetry": 0.48, "Vzz_axis": "at 31° to its shortest bond (to O)", "isotope": "49Ti", "quadrupole_coupling_size_MHz": 24.0, "highest_NQR_line_MHz": 5.01}, "Ti3": {"Vzz_1e21_V_per_m2": -4.43, "asymmetry": 0.51, "Vzz_axis": "at 25° to its shortest bond (to O)", "isotope": "49Ti", "quadrupole_coupling_size_MHz": 26.5, "highest_NQR_line_MHz": 5.52}, "Ti4": {"Vzz_1e21_V_per_m2": 2.64, "asymmetry": 0.78, "Vzz_axis": "at 83° to its shortest bond (to O)", "isotope": "49Ti", "quadrupole_coupling_size_MHz": 15.7, "highest_NQR_line_MHz": 3.15}, "O1": {"Vzz_1e21_V_per_m2": -2.83, "asymmetry": 0.57, "isotope": "17O", "quadrupole_coupling_size_MHz": 1.75, "highest_NQR_line_MHz": 0.498}, "O2": {"Vzz_1e21_V_per_m2": 2.3, "asymmetry": 0.12, "isotope": "17O", "quadrupole_coupling_size_MHz": 1.42, "highest_NQR_line_MHz": 0.425}, "O3": {"Vzz_1e21_V_per_m2": 2.3, "asymmetry": 0.23, "isotope": "17O", "quadrupole_coupling_size_MHz": 1.42, "highest_NQR_line_MHz": 0.423}, "O4": {"Vzz_1e21_V_per_m2": 1.77, "asymmetry": 0.64, "isotope": "17O", "quadrupole_coupling_size_MHz": 1.09, "highest_NQR_line_MHz": 0.307}, "O5": {"Vzz_1e21_V_per_m2": 1.42, "asymmetry": 0.38, "isotope": "17O", "quadrupole_coupling_size_MHz": 0.879, "highest_NQR_line_MHz": 0.257}, "O6": {"Vzz_1e21_V_per_m2": 1.99, "asymmetry": 0.99, "isotope": "17O", "quadrupole_coupling_size_MHz": 1.23, "highest_NQR_line_MHz": 0.326}, "O7": {"Vzz_1e21_V_per_m2": -0.26, "asymmetry": 0.16, "isotope": "17O", "quadrupole_coupling_size_MHz": 0.159, "highest_NQR_line_MHz": 0.047}, "O8": {"Vzz_1e21_V_per_m2": 1.81, "asymmetry": 0.99, "isotope": "17O", "quadrupole_coupling_size_MHz": 1.12, "highest_NQR_line_MHz": 0.296}, "O9": {"Vzz_1e21_V_per_m2": -1.99, "asymmetry": 0.21, "isotope": "17O", "quadrupole_coupling_size_MHz": 1.23, "highest_NQR_line_MHz": 0.367}}}, "structure": {"cell": {"a": 19.095, "b": 3.794, "c": 12.07, "beta": 106.6}, "sites": [["Rb", "4i", 0.0205, 0, 0.331], ["Rb", "4i", 0.0839, 0, 0.0825], ["Ti", "4i", 0.2537, 0, 0.8342], ["Ti", "4i", 0.2952, 0, 0.6035], ["Ti", "4i", 0.3347, 0, 0.3756], ["Ti", "4i", 0.373, 0, 0.1394], ["O", "4i", 0.1544, 0, 0.8565], ["O", "4i", 0.1942, 0, 0.6414], ["O", "4i", 0.2305, 0, 0.4217], ["O", "4i", 0.2668, 0, 0.2001], ["O", "4i", 0.3145, 0, 0.9735], ["O", "4i", 0.3348, 0, 0.7565], ["O", "4i", 0.3727, 0, 0.5374], ["O", "4i", 0.4094, 0, 0.3172], ["O", "4i", 0.459, 0, 0.1215]], "relaxed_in": "r²SCAN", "starting_structure": "a calculated one from the Materials Cloud three-dimensional crystals database, as copied in the data set Massive Atomic Diversity"}, "ground_state": {"method": "r²SCAN", "program": "dft", "energy_above_hull_meV_per_atom": 0, "magnetic_order": "none"}, "notes_on_the_results": {"notes": ["Where the asymmetry is near 1, Vzz's sign and axis say little."]}, "run_times": {"this_property": ["r²SCAN single point with electric field gradients (30 atoms, 120 k-points): 15 s on 16 vCPUs (AMD EPYC)."]}}